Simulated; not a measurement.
{"formula": "Sn2SiS4", "space_group": "P2_1/c", "property": "relaxed structure and formation energy", "method": {"name": "r²SCAN+rVV10", "program": "dft"}, "notes": ["A learned potential took the relaxation's first steps, and DFT finished it. No distortion of lower symmetry was looked for, except any that an order of spins or orbitals brings, so the crystal may be unstable against one.", "The values with spin–orbit coupling rest on a further run, with no atom moved. All the others leave it out.", "The hull is built from a list of measured and predicted phases of these elements, in the same method. Most of those were relaxed by a learned potential and then loosely by DFT, which in a few left the potential's cell as it was.", "A label such as Sn1 counts that element's sites, in the structure's order.", "A crystal with this formula and space group has been made, but this one began from another, predicted structure, and needn't have the same arrangement of atoms.", "The formation energy is relative to grey Sn, diamond Si and orthorhombic S₈.", "The gap in r²SCAN+rVV10 is typically 20 to 30% too narrow, by our tests."], "values": {"formation_energy_eV_per_atom": -0.621, "energy_above_hull_meV_per_atom": 4, "cohesive_energy_eV_per_atom": 4.06, "band_gap_eV": 2.09, "gap_is_direct": false, "least_direct_gap_eV": 2.13, "density_g_per_cm3": 3.71, "volume_Å3_per_atom": 25.16, "magnetic_order": "none", "formation_energy_with_spin_orbit_eV_per_atom": -0.614, "band_gap_with_spin_orbit_eV": 2.07, "least_direct_gap_with_spin_orbit_eV": 2.11, "dimensions_of_bonding": 3, "is_polar": false, "nearest_neighbours_Å": {"Si–S": 2.11, "Sn–S": 2.64}, "neighbours": {"Sn1": "5 S at 2.68 to 3.04 Å", "Sn2": "7 S (3 at 2.64 to 2.74 and 4 at 3.30 to 3.46 Å) and 1 Si at 3.34 Å", "Si": "4 S at 2.11 to 2.14 Å [SiS₄ tetrahedron, angles 106 to 112°]", "S1": "1 Si at 2.13 Å and 2 Sn at 2.68 and 2.95 Å", "S2 and S4": "1 Si at 2.12 to 2.14 Å and 3 Sn (2 at 2.69 to 2.96 and 1 at 3.30 to 3.34 Å)", "S3": "1 Si at 2.11 Å and 2 Sn at 2.64 and 3.04 Å"}, "lowest_mixture_of_other_formulas": [{"formula": "SnSiS3", "space_group": "P2_1/c", "share_of_atoms": 0.714, "formation_energy_eV_per_atom": -0.666, "structure_is_by_analogy": true}, {"formula": "SnS", "space_group": "Pnma", "share_of_atoms": 0.286, "formation_energy_eV_per_atom": -0.522, "structure_is_from": "the Materials Project"}], "energy_above_that_mixture_meV_per_atom": 4}, "measured": ["Measured: band gap 2.0 eV (monoclinic).", "Measured: density 3.869 g/cm³ (monoclinic, X-ray density)."], "structure": {"cell": {"a": 8.564, "b": 6.791, "c": 12.802, "beta": 108.9}, "sites": [["Sn", "4e", 0.0582, 0.1588, 0.3745], ["Sn", "4e", 0.4268, 0.6741, 0.1251], ["Si", "4e", 0.2177, 0.2237, 0.6576], ["S", "4e", 0.0416, 0.7198, 0.9281], ["S", "4e", 0.2812, 0.0185, 0.2552], ["S", "4e", 0.2857, 0.5235, 0.2627], ["S", "4e", 0.3498, 0.1984, 0.5421]], "relaxed_in": "r²SCAN+rVV10", "before_relaxation": {"source": "a guess, made by putting other elements into another crystal's structure, and relaxing or resizing it with learned potentials", "space_group": "P2_1/c", "cell": {"a": 8.534, "b": 6.987, "c": 13.127, "beta": 108.3}, "sites": [["Sn", "4e", 0.0657, 0.1619, 0.3804], ["Sn", "4e", 0.4273, 0.6805, 0.1255], ["Si", "4e", 0.2195, 0.2054, 0.6611], ["S", "4e", 0.0395, 0.7037, 0.9218], ["S", "4e", 0.2796, 0.0415, 0.2554], ["S", "4e", 0.2875, 0.5371, 0.2611], ["S", "4e", 0.3531, 0.1825, 0.5479]]}}, "notes_on_the_results": {"notes": ["Through its 5 S, Sn1 shares edges with 4 Sn and 2 Si, and corners with 2 Sn (Sn–S–Sn 153°) and 1 Si. Through its 7 S, Sn2 shares edges with 6 Sn and 2 Si, and corners with 2 Sn and 3 Si. Through its 4 S, Si shares edges with 4 Sn, and corners with 4 Sn.", "Another structure of this formula, one from the Materials Project in space group P2_1/c too, lies 2 meV per atom above the crystal, which counts as a tie, and its volume is about 3% smaller.", "No moments survive from a start with parallel spins.", "The band gap is indirect, from Γ to a point near k = (0.28, 0, −0.52). At their nearest, the two edges' k-points lie 0.29 Å⁻¹ apart. The least direct gap lies at the zone-boundary point k = (0.5, 0, 0). Here k is in the reciprocal axes of the conventional cell."], "on_the_method": {"known_error": "On compounds with a large volume per atom in our tests, it missed measured formation enthalpies by 0.06 eV per atom and volumes by 1.7% on average. Its competing phases and elements may have used any of our builds. Put on one zero, their energies agreed within 0.13 meV per atom in nine of ten, but about one magnetic run in fifty ended in another state."}}, "run_times": {"relaxation_and_ground_state": ["The learned potential PET-MAD, first guess at the structure, which DFT may not use (28 atoms): 24 s on 4 vCPUs (AMD EPYC).", "r²SCAN+rVV10 single point (28 atoms, 12 k-points, spin-polarised): 11 s on 16 vCPUs (AMD EPYC).", "r²SCAN+rVV10 single point (28 atoms, 12 k-points): 17 s on 4 vCPUs (AMD EPYC).", "r²SCAN+rVV10 relaxation, 2 runs (28 atoms): 18 s (60 k-points, 2 steps) and 25 s (12 k-points, 11 steps) on 16 vCPUs (AMD EPYC).", "r²SCAN+rVV10 single point with band energies, 3 runs (28 atoms, 12 k-points): from 10 s (bands at 11 k-points) to 24 s (bands at 60 k-points) on 16 vCPUs (AMD EPYC), summing to 46 s.", "r²SCAN+rVV10+SOC single point with band energies (28 atoms, 12 k-points, bands at 13 k-points): 24 s on 16 vCPUs (AMD EPYC).", "Together these used 36 vCPU-minutes."]}}